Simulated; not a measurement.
{"formula": "Zr2TiPd4As4", "space_group": "Pm", "property": "Seebeck coefficient against doping and temperature", "of": {"carriers": "electrons"}, "method": {"name": "Boltzmann equation at a constant relaxation time, on HSE06's bands with spin–orbit coupling, as our own script fitted them to its levels and r²SCAN's", "program": "The DFT code and BoltzTraP2 26.3.1", "known_error": "In our tests on five undoped semimetals at 300 K, it had the wrong sign in two, and missed the measured coefficients by 8 to 79 μV/K, while it gave another, Fe₂VAl, a false gap of about 1 eV. In later tests with the DFT code on ScAs and WSi₂, whose bands overlap by over 1 eV, it had the right signs, and missed their small coefficients by up to 7 μV/K. Our only test on a doped crystal whose bands overlap by over 0.1 eV in r²SCAN was Cu₃SbSe₄, which is really a semiconductor, and there it missed measured coefficients by up to 370 μV/K."}, "notes": ["BoltzTraP2 interpolated the bands from 733 k-points that symmetry leaves distinct, and misses further points near the edges by about 3 meV.", "Each mass is that of one parabolic band with as many electrons and the same conductivity or Seebeck coefficient. Those are of the electrons alone, and count the undoped crystal's own among them.", "The values without an axis are for grains of all orientations side by side. In so low a symmetry the axes are the conductivity's principal ones, which are found anew at each doping and temperature.", "While one sign of carrier conducts, the coefficient depends on how the relaxation time changes with energy, and not on its length. The second set of values has scattering in proportion to the density of states, which in doped crystals missed measurements by more, nearly always falling short, and sometimes had the wrong sign. Among undoped semimetals it had the measured sign in CoSi, NbP, NbAs, TaAs and ScAs, but on r²SCAN's bands not in Fe₂VAl.", "Doping only moves the Fermi level in the static crystal's bands, which is crude at 10²¹ per cm³. Phonon drag and polarons are left out, and whether the crystal can be so doped or so heated isn't calculated."], "caution": "Some of these results are doubtful; see the notes after them.", "values": {"net_doping_per_cm3": [1e+18, 1e+19, 1e+20, 1e+21], "seebeck_coefficient_microvolt_per_K": {"300 K": [-2, -2, -3, -15], "600 K": [-4, -4, -6, -24], "900 K": [-2, -2, -5, -25]}, "seebeck_coefficient_with_scattering_by_density_of_states_microvolt_per_K": {"300 K": [7, 7, 9, 10], "600 K": [9, 9, 12, 20], "900 K": [11, 11, 13, 27]}, "seebeck_coefficient_by_axis_microvolt_per_K": {"best conducting": {"300 K": [-8, -8, -10, -13], "600 K": [-15, -15, -17, -22], "900 K": [-18, -19, -21, -27]}, "second": {"300 K": [9, 8, 7, -18], "600 K": [17, 16, 12, -26], "900 K": [27, 26, 21, -20]}, "third": {"300 K": [-8, -8, -6, -15], "600 K": [-13, -13, -12, -24], "900 K": [-21, -21, -21, -31]}}, "conductivity_over_relaxation_time_1e18_per_ohm_m_s": {"300 K": [30, 30, 30, 35], "600 K": [31, 31, 31, 36], "900 K": [32, 32, 33, 36]}, "conductivity_over_relaxation_time_by_axis_1e18_per_ohm_m_s": {"best conducting": {"300 K": [40, 40, 41, 52], "600 K": [40, 40, 41, 51], "900 K": [41, 41, 42, 50]}, "second": {"300 K": [31, 31, 31, 32], "600 K": [33, 33, 32, 34], "900 K": [36, 36, 36, 36]}, "third": {"300 K": [20, 20, 20, 21], "600 K": [19, 19, 20, 23], "900 K": [20, 20, 20, 23]}}, "undoped_seebeck_coefficient_microvolt_per_K": {"300 K": -2, "600 K": -3, "900 K": -2}, "undoped_seebeck_coefficient_with_scattering_by_density_of_states_microvolt_per_K": {"300 K": 7, "600 K": 9, "900 K": 11}, "undoped_seebeck_coefficient_by_axis_microvolt_per_K": {"best conducting": {"300 K": -8, "600 K": -15, "900 K": -18}, "second": {"300 K": 9, "600 K": 17, "900 K": 27}, "third": {"300 K": -8, "600 K": -13, "900 K": -21}}, "undoped_conductivity_over_relaxation_time_1e18_per_ohm_m_s": {"300 K": 30, "600 K": 31, "900 K": 32}, "undoped_conductivity_over_relaxation_time_by_axis_1e18_per_ohm_m_s": {"best conducting": {"300 K": 40, "600 K": 40, "900 K": 41}, "second": {"300 K": 31, "600 K": 33, "900 K": 36}, "third": {"300 K": 20, "600 K": 19, "900 K": 20}}, "undoped_carriers_of_each_sign_per_cm3": {"300 K": 3.3e+20, "600 K": 3.8e+20, "900 K": 4.5e+20}, "fermi_level_above_the_conduction_band_bottom_eV": {"300 K": [0.22, 0.22, 0.24, 0.39], "600 K": [0.21, 0.21, 0.23, 0.37], "900 K": [0.21, 0.21, 0.22, 0.36]}, "conductivity_mass_in_electron_masses": {"300 K": [0.72, 0.73, 0.77, 1.1], "600 K": [0.79, 0.8, 0.83, 1.1], "900 K": [0.92, 0.92, 0.95, 1.2]}, "seebeck_mass_in_electron_masses": {"300 K": [0.64, 0.64, 0.68, 1.2], "600 K": [0.73, 0.74, 0.76, 1.0], "900 K": [0.82, 0.83, 0.84, 0.99]}, "highest_power_factor_over_relaxation_time_1e10_W_per_m_K2_s": {"300 K": 0.78, "600 K": 2.0, "900 K": 2.3}, "doping_at_that_power_factor_per_cm3": {"300 K": 1e+21, "600 K": 1e+21, "900 K": 1e+21}, "seebeck_coefficient_at_that_power_factor_microvolt_per_K": {"300 K": -15, "600 K": -24, "900 K": -25}, "overlap_of_these_bands_eV": 0.53}, "structure": {"cell": {"a": 6.546, "b": 3.901, "c": 7.653, "beta": 90.15}, "sites": [["Zr", "1a", 0, 0, 0], ["Zr", "1b", 0.4309, 0.5, 0.4933], ["Ti", "1a", 0.509, 0, 0.868], ["Pd", "1a", 0.112, 0, 0.6219], ["Pd", "1a", 0.5986, 0, 0.2419], ["Pd", "1b", 0.3259, 0.5, 0.1221], ["Pd", "1b", 0.8171, 0.5, 0.7398], ["As", "1a", 0.1891, 0, 0.3062], ["As", "1a", 0.7114, 0, 0.5607], ["As", "1b", 0.23, 0.5, 0.8089], ["As", "1b", 0.7189, 0.5, 0.057]], "relaxed_in": "r²SCAN", "starting_structure": "a calculated one from the Open Quantum Materials Database"}, "ground_state": {"method": "r²SCAN", "program": "dft", "energy_above_hull_meV_per_atom": 6, "magnetic_order": "none"}, "notes_on_the_results": {"notes": ["The bands are r²SCAN's, corrected by a fit to HSE06's own levels at 54 k-points. Near the edges the fit misses a point that is left out of it by about 16 meV, on average.", "The bands have an overlap of 0.53 eV, against an overlap of 0.35 eV in r²SCAN with spin–orbit coupling. A narrow gap or an overlap can change much with the method, and these results with it. HSE06 was made self-consistent on a thin k-mesh, which can widen a narrow gap by about 0.05 eV.", "Within 0.3 eV of their bottom, the conduction bands have minima at a point near k = (0.03, 0, 0.33) (2 valleys). Here k is in the reciprocal axes of the conventional cell. Valleys with a barrier of under 15 meV between them count as one.", "If the real crystal has a gap, even HSE06 may leave it too narrow or closed, since the structure was relaxed without one, which can move the bonds that set it.", "The undoped crystal's own electrons and holes change the coefficient by 10 μV/K or more up to 10²¹ per cm³ at 300 K, up to 10²¹ at 600 K and up to 10²¹ at 900 K, and the second set's often at heavier doping and lower temperature too. Those values hang on the overlap, and on giving electrons and holes the same relaxation time.", "The undoped values hang on the overlap, and the coefficient above all on the assumption that electrons and holes have the same relaxation time. At 300, 600 and 900 K the two sets disagree even in its sign, so the bands alone don't settle it.", "The highest power factor is sought among the dopings of 10¹⁷ to 10²¹ per cm³ that give the coefficient the carriers' own sign, and leave the Fermi level within 0.5 eV of the overlap. At 300, 600 and 900 K it is still rising at one of those limits. At 300, 600 and 900 K its coefficient is under 100 μV/K in size, so the carriers' own conduction of heat would leave a poor thermoelectric."]}, "run_times": {"this_property": ["r²SCAN+SOC single point with band energies, 14 runs (11 atoms, 256 k-points): from 38 s (bands at 4 k-points) to 3.4 min (bands at 87 k-points) on 16 vCPUs, summing to 24 min.", "Gaussian-process model of a hybrid's correction to the bands, 4 runs: 4 to 7 s each on 4 vCPUs (AMD EPYC), summing to 20 s.", "HSE06+SOC single point with band energies, 6 runs (11 atoms, 30 k-points, light settings): from 2.2 min (bands at 6 k-points) to 6.8 min (bands at 9 k-points) on 16 vCPUs, summing to 28 min.", "BoltzTraP2, band interpolation and Boltzmann transport (11 atoms, 20 bands, 733 irreducible k-points): 34 s on 4 vCPUs (AMD EPYC).", "BoltzTraP2, band interpolation and search for valleys (11 atoms, 20 bands, 733 irreducible k-points): 23 s on 4 vCPUs (AMD EPYC).", "Together these used 14 vCPU-hours."]}}